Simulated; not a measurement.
{"formula": "U2Os3Si5", "space_group": "C2/c", "property": "a calculation that gave no result", "of": {"calculation": "small strains"}, "method": {"name": "small strains, for the crystal as relaxed in r²SCAN", "program": "The DFT code for the ground state"}, "notes": ["The remaining notes are on the crystal's structure and ground state.", "A partly filled 5f shell has several states in r²SCAN, and a calculation can end in one that is up to 0.1 eV per atom above the lowest, with another gap and another ranking of the magnetic orders. In our tests, r²SCAN's volumes for metals with moments on uranium ran from 4% too small to 7% too large.", "DFT can miss strong correlation in the 5f bands of uranium, so the real states at the Fermi level may be quite different.", "r²SCAN can give a metal moments that are too large, or that the real one lacks, and can choose the wrong order."], "caution": "The crystal's structure or ground state is in some doubt; see the notes after the results.", "structure": {"cell": {"a": 11.176, "b": 11.763, "c": 5.821, "beta": 119.66}, "sites": [["U", "8f", 0.233, 0.1358, 0.2383], ["Os", "4e", 0, 0.5016, 0.25], ["Os", "8f", 0.101, 0.1437, 0.6388], ["Si", "4e", 0, 0.0154, 0.25], ["Si", "4e", 0, 0.2736, 0.25], ["Si", "4e", 0, 0.7058, 0.25], ["Si", "8f", 0.1618, 0.4004, 0.1664]], "relaxed_in": "r²SCAN", "starting_structure": "a calculated one from the Materials Project"}, "ground_state": {"method": "r²SCAN", "program": "dft", "energy_above_hull_meV_per_atom": 0, "magnetic_order": "antiferromagnetic"}, "notes_on_the_results": {"notes": ["A strained cell's electrons did not reach self-consistency.", "The remaining notes are on the crystal's structure and ground state.", "The ground state's moments on uranium are the spins alone, without the orbital moments that spin–orbit coupling brings. The real moments on uranium, and their order, may be quite different, and in many such metals they vanish.", "Spin–orbit coupling takes the ground state's density of states at the Fermi level from 0.49 to 0.77 per eV per atom. So large a change may come from a sharp peak, and is then unreliable."]}, "run_times": {"this_calculation": ["r²SCAN relaxation in a fixed cell for the elastic constants, 4 runs (20 atoms, 324 k-points, spin-polarised): from 19 min (10 steps) to 34 min (5 steps) on 16 vCPUs, summing to 1.9 h.", "r²SCAN relaxation in a fixed cell for the elastic constants, with its SCF unconverged, 6 runs (20 atoms, 324 k-points, spin-polarised): 14 to 57 min each on 16 vCPUs, summing to 2.9 h.", "Together these used 77 vCPU-hours."]}}